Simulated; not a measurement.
{"what": "The least recoil energy that knocks AlF off a surface, as in sputtering and in the ion step of plasma atomic layer etching", "surface": "fluorinated α-Al₂O₃(0001), with 15.3 bridging F per nm²", "kick": "It's given to the group AlF, led by its Al, with ligands that it shared with its neighbours, along the outward normal. All its atoms get the same velocity, whereas a real collision usually hits one. Of a recoil of the Al alone, only 59% would be the motion of the group as a whole, so its threshold could be quite different.", "series": "Other records change the material, its ending, the modifier, its coverage, the kicked atoms or the angle.", "method": "Born–Oppenheimer molecular dynamics in plane-wave PAW DFT, with r²SCAN in VASP, a cutoff of 400 eV and no dipole correction. It has Γ alone, Gaussian smearing of 0.08 eV, whose free energy it follows, and the PAW files Al, F and O.", "search": "The kicked atoms are given one common velocity, and the rest start still, at 0 K. Velocity Verlet moves them on VASP's forces, with no thermostat and a time step that keeps each move under about 0.1 Å. As bonds stretch, the electrons are solved again from spin-polarised starts, and a lower state is taken. A trial near the threshold then goes back to about where that state became the lower. The energy that it still gains is added to the outward motion of the kicked atoms and their ligands. A trial ends once the leading atom has turned back, or has come clear, with whatever it carries, by 2.5 Å more than the covalent radii's sum and at least 4 Å, or by 0.8 Å less once it's over the whole slab and pulled by under 0.2 eV/Å. One that does neither in 1.6 ps or 700 steps, or that nears the slab's next image, counts as not leaving. One that is clear counts as leaving if it has energy to spare. That is its kinetic energy along the normal, less the binding that remains and the numerical drift of the total energy, of which a hot molecule, or one with atoms that weren't kicked, is charged only its rise's share. The binding comes from the slab and the fragment calculated apart, each neutral and as it stands. Kicks are tried until one that takes it off and one that doesn't lie within 6%. That assumes that a stronger kick never does less, which can fail where the atom runs into others or can take them with it. Where that seemed likely, a weaker kick was tried too.", "limits": "This is one site and one direction, and counts only the first flight. What leaves is taken to be neutral, and the electrons stay in their lowest state that was found. Their total spin is free to change, which a real flight may be too quick for, and would then cost more. There are no vibrations, which would spread the threshold, and no spin–orbit coupling, which would lower it for a heavy open-shell atom. It isn't the ion energy at which sputtering begins, since an ion passes on only part of its energy, and that has to be turned outwards.", "check_against_measurements": "Three thresholds in r²SCAN were checked against electron-beam damage. A threshold's largest part is the energy to free an atom, which was checked by 24 elements' cohesive energies, without zero-point or spin–orbit terms. In r²SCAN those are a mean of 0.36 eV (6%) off, and the differences between elements 0.51 eV (25%), of which 94% have the right sign. The three thresholds meet the marks that were set beforehand, and those differences miss theirs, of 20%. Neither check has a surface of this sort, so it's unchecked.", "slab": "Al₄₂F₄₂O₄₂, over 137 Å². The slab was cut from the bulk crystal, with 4 Al–O₃–Al layers, of which the lowest is held. Each outer Al and its three O were replaced by three F. Its back has the same ending, which is held too. Its lattice is r²SCAN+rVV10's, from our DFT code. Its free atoms were relaxed in r²SCAN in VASP, to a largest force of 0.02 eV/Å.", "threshold_in_r²SCAN": {"eV": 7.06, "between_eV": [7.029, 7.416], "found": "where the spare energy vanishes, by interpolation", "the_Al_leaves_just_above_it_as": "AlF₃"}, "the_kicked_atoms": {"about": "In r²SCAN, before the kick. Bonds are judged by distance, up to 1.25 times the covalent radii's sum, but none is counted between a compound's cations, and only one for an H on a non-metal. Bader's charges scatter by about 0.1 e between like atoms.", "kicked_mass_Da": 46.0, "depth_of_the_Al_under_the_highest_atom_Å": 0.84, "bonds_to_the_rest_Å": {"Al–O": [1.92, 1.92, 1.92], "Al–F": [1.76, 1.76], "F–Al": [1.84]}, "bonds_within_the_group_Å": {"Al–F": [1.76]}, "in_the_way": "Going straight, a kicked Al would pass 1.55 Å from F 122. They're 1.76 Å apart at rest, and their covalent radii sum to 1.78. That atom is carried off too.", "Bader_charges_e": {"the_kicked_Al": 2.52, "the_whole_group": 1.66, "mean_of_the_atoms_that_hold_it": {"Al": 2.53, "F": -0.86, "O": -1.66}}, "the_slab's_gap_on_these_k_points_eV": 7.76}, "frozen_removal_energy": {"about": "The energy to take the kicked atoms far away with every atom frozen, theirs and the slab's, as single points on the r²SCAN structure. The slab and the free atoms are each neutral, and each the lowest that a few starting spins led to. The other methods start from r²SCAN's electronic states, and only rVV10 has long-range dispersion. Nothing relaxes, so it's more than a desorption energy.", "eV": {"r²SCAN": 13.89, "r²SCAN+rVV10": 14.15, "PBEsol": 13.05, "RPBE": 11.33, "HSE06": 13.98}, "the_methods": "agree that it costs energy", "spread_eV": 2.82, "spread_%_of_r²SCAN's": 20.3, "moments_in_r²SCAN_μB": {"free AlF": 0, "the slab that is left": 2.0}}, "trials_in_r²SCAN": [{"kick_eV": 7.029, "outcome": "AlF₃ comes clear, but would fall back", "after_fs": 234, "steps_calculated": 85, "highest_rise_of_the_group's_centre_Å": 3.71, "kinetic_energy_along_the_normal_eV": 0.27, "binding_that_remains_eV": 0.17, "spare_eV": -0.02, "drift_of_the_total_energy_%_of_the_kick": 3.6}, {"kick_eV": 7.416, "outcome": "AlF₃ leaves", "after_fs": 199, "steps_calculated": 75, "highest_rise_of_the_group's_centre_Å": 3.88, "binding_that_remains_eV": 0.1, "spare_eV": 0.29, "drift_of_the_total_energy_%_of_the_kick": 3.3}, {"kick_eV": 12.36, "outcome": "AlF₃ leaves", "after_fs": 108, "steps_calculated": 64, "highest_rise_of_the_group's_centre_Å": 4.32, "kinetic_energy_along_the_normal_eV": 3.68, "binding_that_remains_eV": 0.08, "spare_eV": 3.5, "drift_of_the_total_energy_%_of_the_kick": 1.1}, {"kick_eV": 19.74, "outcome": "AlF₃ leaves", "after_fs": 84, "steps_calculated": 68, "highest_rise_of_the_group's_centre_Å": 4.71, "kinetic_energy_along_the_normal_eV": 7.89, "binding_that_remains_eV": 0.02, "spare_eV": 7.72, "drift_of_the_total_energy_%_of_the_kick": 1.0}], "the_slowest_flight_that_left": {"about": "In r²SCAN, after the kick of 7.416 eV. The rise, the kinetic energy and the pull are along the normal, for the centre of mass of the kicked atoms with any ligands that hung on them, less any that have broken away. Their moment is that within the PAW spheres, which hold only part of it.", "columns": ["fs", "rise_Å", "kinetic_energy_eV", "the_cell's_potential_energy_eV", "pull_back_eV_per_Å", "moment_μB"], "rows": [[9.66, 0.51, 5.33, 1.84, 5.7, 0.0], [23.48, 1.07, 2.95, 3.45, 2.99, 0.0], [39.44, 1.56, 1.73, 4.21, 1.86, 0.0], [59.3, 2.07, 1.7, 4.97, -0.43, 0.0], [77.01, 2.52, 1.26, 5.13, 1.91, 0.0], [106.74, 3.01, 0.32, 5.21, -1.19, 0.0], [154.67, 3.51, 0.21, 5.32, -3.78, 0.0]], "hardest_pull_eV_per_Å": 5.86, "at_a_rise_of_Å": 0.42, "as_AlF₃_comes_clear": {"angle_from_the_normal_deg": 28, "kinetic_energy_of_its_sideways_motion_eV": 0.15, "kinetic_energy_of_its_rotation_and_vibration_eV": 0.84, "kinetic_energy_of_the_slab_eV": 0.67, "largest_move_of_an_atom_of_the_slab_Å": 0.4}}, "tests_of_the_method": {"The frozen removal energy in r²SCAN on a shifted 2×2 mesh": {"eV": 13.89, "difference_eV": 0.0, "difference_%": 0.0}}, "structure": {"about": "In Å, with atoms counted from 0.", "cell": [[12.576, 0.0, 0.0], [-6.288, 10.891, 0.0], [0.0, 0.0, 20.3]], "symbols": ["F", "F", "F", "F", "F", "F", "F", "F", "F", "F", "F", "F", "F", "F", "F", "F", "F", "F", "F", "F", "F", "Al", "Al", "Al", "Al", "Al", "Al", "Al", "Al", "Al", "Al", "Al", "Al", "Al", "Al", "O", "O", "O", "O", "O", "O", "O", "O", "O", "O", "O", "O", "O", "O", "O", "O", "O", "O", "O", "O", "O", "Al", "Al", "Al", "Al", "Al", "Al", "Al", "Al", "Al", "Al", "Al", "Al", "Al", "Al", "O", "O", "O", "O", "O", "O", "O", "O", "O", "O", "O", "O", "O", "O", "O", "O", "O", "O", "O", "O", "O", "Al", "Al", "Al", "Al", "Al", "Al", "Al", "Al", "Al", "Al", "Al", "Al", "Al", "Al", "F", "F", "F", "F", "F", "F", "F", "F", "F", "F", "F", "F", "F", "F", "F", "F", "F", "F", "F", "F", "F"], "positions": [[10.91, 0.64, 2.0], [2.077, 10.684, 2.0], [-0.618, 2.905, 2.0], [9.472, 2.679, 2.0], [0.489, 5.791, 2.0], [-2.563, 5.307, 2.0], [4.082, 8.903, 2.0], [4.981, 4.235, 2.0], [-1.516, 7.573, 2.0], [-4.002, 7.347, 2.0], [5.521, 6.863, 2.0], [2.975, 6.017, 2.0], [6.568, 9.129, 2.0], [-0.409, 10.459, 2.0], [1.928, 3.751, 2.0], [-3.462, 9.975, 2.0], [7.466, 4.461, 2.0], [6.419, 2.195, 2.001], [1.03, 8.419, 2.001], [3.873, 1.349, 2.001], [1.388, 1.123, 2.001], [3.594, 10.373, 2.824], [4.492, 5.705, 2.824], [0.001, 7.261, 2.824], [-4.49, 8.817, 2.824], [8.984, 4.149, 2.824], [5.391, 1.038, 2.824], [0.899, 2.593, 2.824], [10.78, 2.075, 3.151], [-2.694, 6.742, 3.152], [5.39, 8.298, 3.151], [1.798, 5.186, 3.152], [0.899, 9.854, 3.152], [2.696, 0.519, 3.151], [6.289, 3.631, 3.152], [4.215, 7.147, 4.065], [2.286, 2.112, 4.066], [7.873, 3.188, 4.066], [6.975, 7.856, 4.065], [9.605, 0.924, 4.065], [4.28, 0.077, 4.066], [-0.212, 1.632, 4.065], [-4.767, 10.259, 4.066], [-1.11, 6.3, 4.065], [2.483, 9.412, 4.065], [0.622, 4.035, 4.066], [-0.276, 8.703, 4.065], [5.114, 2.48, 4.065], [10.371, 3.668, 4.065], [4.981, 9.891, 4.065], [5.879, 5.224, 4.065], [6.778, 0.556, 4.066], [-3.103, 8.335, 4.065], [1.388, 6.78, 4.065], [8.707, 5.591, 4.065], [3.382, 4.744, 4.066], [8.085, 1.556, 4.882], [-0.898, 4.668, 4.882], [2.695, 7.779, 4.882], [3.594, 3.112, 4.882], [-1.796, 9.335, 4.882], [0.001, 0.0, 4.882], [7.187, 6.224, 4.882], [8.983, 4.149, 5.424], [0.001, 7.261, 5.425], [5.39, 1.038, 5.424], [0.899, 2.594, 5.424], [4.492, 5.705, 5.424], [3.594, 10.372, 5.424], [-4.491, 8.817, 5.424], [0.214, 5.628, 6.242], [-2.285, 5.15, 6.242], [1.112, 0.961, 6.242], [6.565, 9.448, 6.242], [2.972, 6.336, 6.242], [9.197, 2.517, 6.242], [-1.52, 7.892, 6.242], [5.799, 6.706, 6.242], [11.189, 0.483, 6.242], [-0.684, 10.296, 6.242], [3.87, 1.669, 6.242], [-0.622, 3.225, 6.242], [3.807, 8.74, 6.242], [1.308, 8.262, 6.242], [6.697, 2.039, 6.242], [2.206, 3.594, 6.242], [8.361, 0.113, 6.242], [-3.184, 9.818, 6.242], [4.706, 4.073, 6.242], [7.463, 4.781, 6.242], [8.299, 7.184, 6.242], [10.78, 2.075, 7.163], [1.797, 5.187, 7.163], [-2.694, 6.742, 7.163], [2.696, 0.519, 7.163], [5.391, 8.298, 7.164], [0.899, 9.854, 7.164], [6.289, 3.631, 7.163], [3.594, 3.112, 7.476], [-0.897, 4.668, 7.476], [2.695, 7.78, 7.476], [-1.796, 9.335, 7.476], [8.085, 1.556, 7.476], [0.001, 0.0, 7.475], [7.187, 6.223, 7.476], [3.107, 4.581, 8.311], [-1.926, 3.512, 8.31], [0.618, 4.355, 8.311], [-2.825, 8.179, 8.31], [2.565, 1.956, 8.31], [1.667, 6.624, 8.311], [-1.384, 6.137, 8.31], [-4.772, 10.578, 8.311], [9.601, 1.243, 8.31], [4.211, 7.467, 8.311], [5.26, 9.735, 8.31], [-0.281, 9.022, 8.311], [7.057, 0.4, 8.311], [-2.283, 10.804, 8.311], [-0.486, 1.469, 8.311], [2.209, 9.248, 8.311], [6.7, 7.692, 8.311], [5.109, 2.799, 8.311], [7.598, 3.025, 8.311], [8.702, 5.911, 8.31], [6.158, 5.068, 8.311]], "held_atoms": [0, 1, 2, 3, 4, 5, 6, 7, 8, 9, 10, 11, 12, 13, 14, 15, 16, 17, 18, 19, 20, 21, 22, 23, 24, 25, 26, 27], "kicked_atoms": [98, 105], "direction_of_the_kick": [0, 0, 1], "moves_of_over_0.2_Å_by_the_end_of_the_trial_at_7.416_eV": {"Al 59": [0.03, -0.03, 0.31], "Al 94": [0.04, 0.0, -0.21], "Al 97": [0.0, 0.07, -0.21], "Al 98": [0.06, -0.69, 3.77], "F 105": [0.91, -3.15, 4.04], "F 109": [-0.35, 0.45, 2.2], "F 110": [0.21, -0.22, 0.04], "F 112": [0.06, 0.39, -0.03], "F 113": [-0.17, 0.22, 0.1], "F 122": [-0.4, 0.66, 2.29], "F 123": [-0.39, -0.11, -0.02]}}, "run_times": ["r²SCAN relaxation in VASP (126 atoms): 277 s on 32 vCPUs (AMD EPYC).", "single point in VASP (r²SCAN), 8 runs (122 to 126 atoms): 96 to 2,260 s each on 32 vCPUs (AMD EPYC, Intel Xeon).", "single points of a free atom or molecule in VASP, in several spin states (r²SCAN), 5 runs (2 to 4 atoms): 37 to 60 s each on 16 vCPUs (AMD EPYC, Intel Xeon).", "a leg of a r²SCAN trajectory in VASP, 7 runs (126 atoms): 344 to 4,541 s each on 32 vCPUs (AMD EPYC, Intel Xeon).", "single points in VASP (r²SCAN, r²SCAN+rVV10, PBEsol, RPBE), 2 runs (124 to 126 atoms): 269 to 592 s each on 32 vCPUs (AMD EPYC).", "single points of a free atom or molecule in VASP, in several spin states (r²SCAN, r²SCAN+rVV10, PBEsol, RPBE) (2 atoms): 61 s on 16 vCPUs (Intel Xeon).", "r²SCAN single point in VASP, with Bader's charges by critic2 (126 atoms): 146 s on 32 vCPUs (AMD EPYC).", "single points in VASP (r²SCAN, HSE06), 2 runs (124 to 126 atoms): 873 to 1,412 s each on 32 vCPUs (AMD EPYC).", "single points of a free atom or molecule in VASP, in several spin states (r²SCAN, HSE06) (2 atoms): 61 s on 16 vCPUs (AMD EPYC)."]}